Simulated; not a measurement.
{"material": "RuAl on Ge(111)", "family": "metallic compounds on silicon and germanium", "design": {"semiconductor": "Ge", "face": "(111)", "contact": "RuAl"}, "name": "RuAl on Ge(111)", "semiconductor": "Ge", "semiconductor_face": "(111)", "contact": "RuAl", "contact_structure": "CsCl type", "contact_space_group": "Pm-3m", "spin": "none, so any magnetic order is left out", "terminating_element": null, "segregated_element": null, "method": "Periodic cells of alternating semiconductor and contact, each with two interfaces and its own orientation of the contact, which takes the strain. The learned potential PET-MAD chose each cell's endings and arrangement. Our DFT code then relaxed all but the semiconductor's middle in r²SCAN (PAW, 480 eV). A barrier joins r²SCAN's Fermi level to the bulk's HSE06 band edges through the electrostatic potential in that middle, with spin–orbit coupling in the valence edge. It and the interface energy are means of the cell's two interfaces. The interface energy is against the bulk semiconductor and the strained contact, whose strain energy is the learned potential's, at the chemical potentials given, which are in the middle of any range that is left free, and against the pure element for any added atoms. That with no reservoir has each cell at the potentials that favour it least, of those that the two crystals allow. A relaxation has settled once its forces are under 0.12 eV/Å and the next step promises under 0.03 eV, or once they are under 0.35 eV/Å and two steps have gained under 0.03 eV.", "check_against_measurements": {"summary": "This method failed its comparison with measurements on such contacts. Against published barriers of 12 compound contacts on Si and Ge, half of them sputtered nitrides and most with one reading, it was 0.30 eV off (root mean square). The difference between two contacts was 0.36 eV off, which is worse than the 0.26 eV of predicting none, and had the right sign in only 7 of 18 pairs that differ by 0.2 eV or more. Three of the nitrides, including the worst miss, had an amorphous layer at the interface, which the calculation lacks, but it fails without them too. SiGe and interface energies are unchecked. So these values are this method's, and aren't known to be a real contact's.", "properties": {}}, "known_limit": "In the comparison with measurements, six of the seven contacts on Ge whose electron barriers were calculated under 0.35 eV measure 0.49 to 0.60 eV. So a low calculated electron barrier on Ge, or a high one for holes, is probably not a real contact's.", "notes": ["every interface is clean and at 0 K; the search lets the outer 3 to 4 Å of each crystal mix, which for a reactive metal can take up most or all of the contact, as that may be only 11 Å thick", "the search is short and can miss the lowest arrangement, and the barriers have no image lowering or band bending", "the k-mesh is shifted to leave out the zone's centre, so states at a band's very edge aren't sampled; a negative barrier means that the Fermi level lies in the band, and its size is rough", "VASP supplied the band edges' small steps from the k-mesh to the true extrema, and the spin–orbit shift"], "caution": "Some of these results are doubtful; see the notes after them.", "electron_barrier_eV": 0.69, "hole_barrier_eV": -0.04, "hse06_band_gap_eV": 0.65, "interface_energy_J_per_m2": 1.0, "interface_energy_with_no_reservoir_J_per_m2": 1.17, "values_are": "means over the cells", "cells_without_a_result": 0, "barrier_standard_error_eV": 0.07, "barrier_standard_error_is": "from the 0.14 eV by which such a contact's cells usually scatter", "chemical_potentials_against_the_elements_eV": {"Ge": 0.0, "Ru": -0.71, "Al": -0.71}, "cells": [{"contact_face": "(210)", "contact_strains_percent": [4.2, 0.9], "area_angstrom2": 83.7, "formula": "Al36Ge89Ru37", "electron_barrier_eV": 0.77, "hole_barrier_eV": -0.12, "interface_energy_J_per_m2": 0.94, "k_mesh": [4, 2, 1], "largest_force_eV_per_angstrom": 0.067, "relaxation_settled": true, "thickest_mixed_layer_angstrom": 0.7, "contact_atoms": 73, "contact_atoms_over_3.6_angstrom_from_the_semiconductors": 41, "structure_from_the_learned_potential": {"lattice_angstrom": [[0.0, 6.951, 0.0], [-12.04, 0.0, 0.0], [-1.003, 1.369, 36.384]], "species": ["Ru", "Ru", "Ru", "Ru", "Al", "Al", "Al", "Al", "Ru", "Ru", "Ru", "Ru", "Al", "Al", "Al", "Al", "Ru", "Ru", "Ru", "Ru", "Al", "Al", "Ge", "Ge", "Ge", "Ru", "Ge", "Ge", "Ge", "Ge", "Ge", "Ge", "Ge", "Ge", "Ge", "Ge", "Ge", "Ge", "Ge", "Ge", "Ge", "Ge", "Ge", "Ge", "Ge", "Ge", "Ge", "Ge", "Ge", "Ge", "Ge", "Ge", "Ge", "Ge", "Ge", "Ge", "Ge", "Ge", "Ge", "Ge", "Ge", "Ge", "Ge", "Ge", "Ge", "Ge", "Ge", "Ge", "Ge", "Ge", "Ge", "Ge", "Ge", "Ge", "Ge", "Ge", "Ge", "Ge", "Ge", "Ge", "Ge", "Ge", "Ge", "Ge", "Ge", "Ge", "Ge", "Ge", "Ge", "Ge", "Ge", "Ge", "Ge", "Ge", "Ge", "Ge", "Ge", "Ge", "Ge", "Ge", "Ge", "Ge", "Ge", "Ge", "Ge", "Ge", "Ge", "Ge", "Ge", "Ge", "Ge", "Al", "Ge", "Al", "Ru", "Ru", "Ru", "Ru", "Al", "Al", "Al", "Al", "Ru", "Ru", "Ru", "Ru", "Al", "Al", "Al", "Al", "Ru", "Ru", "Ru", "Ru", "Al", "Al", "Al", "Al", "Ru", "Ru", "Ru", "Ru", "Al", "Al", "Al", "Al", "Ru", "Ru", "Ru", "Ru", "Al", "Al", "Al", "Al", "Ru", "Ru", "Ru", "Ru", "Al", "Al", "Al", "Al"], "cartesian_positions_angstrom": [[-8.48, 2.444, -15.268], [-2.481, 2.453, -15.226], [-5.508, 2.455, -15.213], [-11.506, 2.445, -15.167], [-4.017, 4.515, -14.618], [-6.983, 4.502, -14.62], [-0.964, 4.503, -14.575], [-10.01, 4.484, -14.572], [-8.495, 6.551, -13.941], [-2.503, 6.609, -13.806], [-5.477, 6.595, -13.808], [-11.507, 6.621, -13.747], [-9.894, 1.708, -13.389], [-4.013, 1.73, -13.384], [-1.035, 1.725, -13.309], [-6.995, 1.669, -13.334], [-2.563, 3.772, -12.553], [-8.438, 3.725, -12.542], [-5.483, 3.919, -12.463], [-11.522, 3.672, -12.36], [-0.986, 5.752, -12.081], [-9.878, 5.711, -12.025], [-7.097, 5.883, -12.015], [-3.958, 5.891, -11.935], [-11.238, 0.89, -11.214], [-8.486, 0.888, -11.241], [-6.882, 2.738, -10.82], [-4.008, 2.723, -10.842], [-1.161, 3.486, -10.665], [-9.81, 3.079, -10.672], [-4.058, 0.085, -9.097], [-8.097, 0.118, -8.882], [0.017, 0.104, -8.766], [-6.081, 3.408, -8.549], [-1.952, 3.455, -8.389], [-10.001, 3.493, -8.321], [-4.043, 4.737, -7.904], [-2.078, 1.069, -7.834], [-6.038, 1.07, -7.815], [-8.001, 4.771, -7.795], [-12.006, 4.746, -7.759], [-10.022, 1.136, -7.715], [-6.02, 1.158, -5.325], [-8.027, 4.634, -5.325], [-2.007, 1.158, -5.325], [-4.013, 4.634, -5.325], [-10.033, 1.158, -5.325], [0.0, 4.634, -5.325], [-4.013, 2.317, -4.506], [-6.02, 5.793, -4.506], [0.0, 2.317, -4.506], [-2.007, 5.793, -4.506], [-8.027, 2.317, -4.506], [-10.033, 5.793, -4.506], [-4.013, 2.317, -2.048], [-6.02, 5.793, -2.048], [0.0, 2.317, -2.048], [-2.007, 5.793, -2.048], [-8.027, 2.317, -2.048], [-10.033, 5.793, -2.048], [-2.007, 3.476, -1.229], [-4.013, 6.951, -1.229], [-10.033, 3.476, -1.229], [0.0, 6.951, -1.229], [-6.02, 3.476, -1.229], [-8.027, 6.951, -1.229], [-2.007, 3.476, 1.229], [-4.013, 6.951, 1.229], [-10.033, 3.476, 1.229], [0.0, 6.951, 1.229], [-6.02, 3.476, 1.229], [-8.027, 6.951, 1.229], [0.0, 4.634, 2.048], [-2.007, 1.158, 2.048], [-8.027, 4.634, 2.048], [-10.033, 1.158, 2.048], [-4.013, 4.634, 2.048], [-6.02, 1.158, 2.048], [0.0, 4.634, 4.506], [-2.007, 1.158, 4.506], [-8.027, 4.634, 4.506], [-10.033, 1.158, 4.506], [-4.013, 4.634, 4.506], [-6.02, 1.158, 4.506], [-10.033, 5.793, 5.325], [0.0, 2.317, 5.325], [-6.02, 5.793, 5.325], [-8.027, 2.317, 5.325], [-2.007, 5.793, 5.325], [-4.013, 2.317, 5.325], [-4.018, 2.274, 7.717], [-12.02, 2.256, 7.714], [-10.034, 5.832, 7.813], [-8.004, 2.337, 7.841], [-6.004, 5.84, 7.832], [-2.023, 5.85, 7.888], [-1.99, 3.45, 8.426], [-5.939, 3.506, 8.621], [-10.09, 3.488, 8.547], [-8.017, 6.983, 8.734], [-11.982, 6.972, 8.787], [-4.088, 0.061, 8.85], [-2.384, 3.214, 10.777], [-4.89, 3.168, 10.834], [-8.86, 2.741, 11.794], [-11.023, 3.12, 10.775], [-7.93, 0.442, 11.258], [-11.24, 0.592, 11.241], [-4.94, 0.713, 11.353], [-2.042, 0.904, 11.63], [-7.982, 4.82, 12.752], [-11.116, 4.758, 12.704], [-4.945, 4.693, 12.761], [-1.948, 4.709, 12.76], [-9.544, 6.771, 13.05], [-6.458, 6.688, 13.11], [-0.516, 6.814, 13.202], [-3.513, 6.75, 13.202], [-11.057, 1.849, 14.024], [-7.949, 1.755, 14.073], [-4.968, 1.828, 14.062], [-1.984, 1.889, 14.121], [-6.485, 3.922, 14.562], [-9.49, 3.858, 14.462], [-3.492, 3.93, 14.609], [-0.474, 3.934, 14.621], [-11.004, 6.004, 15.256], [-8.009, 6.015, 15.27], [-1.985, 6.023, 15.3], [-4.983, 6.019, 15.321], [-9.516, 1.083, 15.887], [-6.481, 1.096, 15.925], [-0.472, 1.108, 15.955], [-3.482, 1.109, 15.96], [-10.996, 3.182, 16.581], [-1.974, 3.191, 16.627], [-4.985, 3.189, 16.606], [-8.015, 3.177, 16.563], [-0.47, 5.266, 17.235], [-3.477, 5.263, 17.249], [-6.499, 5.252, 17.211], [-9.511, 5.241, 17.187], [-11.006, 0.373, 17.897], [-1.972, 0.381, 17.923], [-4.985, 0.378, 17.916], [-8.01, 0.375, 17.879], [-0.471, 2.466, 18.566], [-3.48, 2.465, 18.568], [-6.498, 2.461, 18.542], [-9.506, 2.453, 18.525], [-11.018, 4.541, 19.188], [-1.963, 4.55, 19.21], [-4.996, 4.546, 19.192], [-7.996, 4.544, 19.158], [-0.469, 6.625, 19.895], [-3.479, 6.63, 19.888], [-6.5, 6.626, 19.853], [-9.509, 6.605, 19.84], [-11.022, 1.732, 20.496], [-1.967, 1.732, 20.538], [-4.998, 1.736, 20.51], [-7.988, 1.726, 20.487]]}, "structure_relaxed_in_r2scan": {"lattice_angstrom": [[0.0, 6.951, 0.0], [-12.04, 0.0, 0.0], [-1.002, 1.386, 36.359]], "species": ["Ru", "Ru", "Ru", "Ru", "Al", "Al", "Al", "Al", "Ru", "Ru", "Ru", "Ru", "Al", "Al", "Al", "Al", "Ru", "Ru", "Ru", "Ru", "Al", "Al", "Ge", "Ge", "Ge", "Ru", "Ge", "Ge", "Ge", "Ge", "Ge", "Ge", "Ge", "Ge", "Ge", "Ge", "Ge", "Ge", "Ge", "Ge", "Ge", "Ge", "Ge", "Ge", "Ge", "Ge", "Ge", "Ge", "Ge", "Ge", "Ge", "Ge", "Ge", "Ge", "Ge", "Ge", "Ge", "Ge", "Ge", "Ge", "Ge", "Ge", "Ge", "Ge", "Ge", "Ge", "Ge", "Ge", "Ge", "Ge", "Ge", "Ge", "Ge", "Ge", "Ge", "Ge", "Ge", "Ge", "Ge", "Ge", "Ge", "Ge", "Ge", "Ge", "Ge", "Ge", "Ge", "Ge", "Ge", "Ge", "Ge", "Ge", "Ge", "Ge", "Ge", "Ge", "Ge", "Ge", "Ge", "Ge", "Ge", "Ge", "Ge", "Ge", "Ge", "Ge", "Ge", "Ge", "Ge", "Ge", "Ge", "Al", "Ge", "Al", "Ru", "Ru", "Ru", "Ru", "Al", "Al", "Al", "Al", "Ru", "Ru", "Ru", "Ru", "Al", "Al", "Al", "Al", "Ru", "Ru", "Ru", "Ru", "Al", "Al", "Al", "Al", "Ru", "Ru", "Ru", "Ru", "Al", "Al", "Al", "Al", "Ru", "Ru", "Ru", "Ru", "Al", "Al", "Al", "Al", "Ru", "Ru", "Ru", "Ru", "Al", "Al", "Al", "Al"], "cartesian_positions_angstrom": [[-8.47, 2.437, -15.265], [-2.474, 2.454, -15.21], [-5.51, 2.452, -15.203], [-11.512, 2.437, -15.15], [-4.028, 4.525, -14.589], [-6.981, 4.509, -14.586], [-0.956, 4.52, -14.543], [-9.999, 4.482, -14.546], [-8.49, 6.55, -13.934], [-2.525, 6.629, -13.773], [-5.477, 6.614, -13.783], [-11.497, 6.632, -13.728], [-9.884, 1.713, -13.382], [-4.02, 1.764, -13.352], [-1.034, 1.724, -13.3], [-6.997, 1.677, -13.314], [-2.557, 3.819, -12.566], [-8.429, 3.737, -12.519], [-5.472, 3.961, -12.445], [-11.516, 3.683, -12.373], [-0.989, 5.751, -12.056], [-9.855, 5.714, -12.018], [-7.109, 5.895, -11.983], [-3.956, 5.943, -11.851], [-11.203, 0.852, -11.166], [-8.512, 0.931, -11.26], [-6.882, 2.754, -10.794], [-3.999, 2.823, -10.8], [-1.163, 3.456, -10.683], [-9.818, 3.115, -10.652], [-4.052, 0.002, -9.054], [-8.089, 0.148, -8.888], [0.017, 0.106, -8.722], [-6.089, 3.394, -8.51], [-1.971, 3.421, -8.401], [-10.013, 3.492, -8.309], [-4.047, 4.705, -7.898], [-2.082, 1.041, -7.836], [-6.031, 1.045, -7.816], [-8.017, 4.792, -7.802], [-12.022, 4.729, -7.766], [-10.013, 1.124, -7.714], [-6.02, 1.158, -5.325], [-8.027, 4.634, -5.325], [-2.007, 1.158, -5.325], [-4.013, 4.634, -5.325], [-10.033, 1.158, -5.325], [0.0, 4.634, -5.325], [-4.013, 2.317, -4.506], [-6.02, 5.793, -4.506], [0.0, 2.317, -4.506], [-2.007, 5.793, -4.506], [-8.027, 2.317, -4.506], [-10.033, 5.793, -4.506], [-4.013, 2.317, -2.048], [-6.02, 5.793, -2.048], [0.0, 2.317, -2.048], [-2.007, 5.793, -2.048], [-8.027, 2.317, -2.048], [-10.033, 5.793, -2.048], [-2.007, 3.476, -1.229], [-4.013, 6.951, -1.229], [-10.033, 3.476, -1.229], [0.0, 6.951, -1.229], [-6.02, 3.476, -1.229], [-8.027, 6.951, -1.229], [-2.007, 3.476, 1.229], [-4.013, 6.951, 1.229], [-10.033, 3.476, 1.229], [0.0, 6.951, 1.229], [-6.02, 3.476, 1.229], [-8.027, 6.951, 1.229], [0.0, 4.634, 2.048], [-2.007, 1.158, 2.048], [-8.027, 4.634, 2.048], [-10.033, 1.158, 2.048], [-4.013, 4.634, 2.048], [-6.02, 1.158, 2.048], [0.0, 4.634, 4.506], [-2.007, 1.158, 4.506], [-8.027, 4.634, 4.506], [-10.033, 1.158, 4.506], [-4.013, 4.634, 4.506], [-6.02, 1.158, 4.506], [-10.033, 5.793, 5.325], [0.0, 2.317, 5.325], [-6.02, 5.793, 5.325], [-8.027, 2.317, 5.325], [-2.007, 5.793, 5.325], [-4.013, 2.317, 5.325], [-4.013, 2.294, 7.71], [-12.015, 2.27, 7.713], [-10.029, 5.83, 7.814], [-8.007, 2.344, 7.841], [-5.998, 5.839, 7.819], [-2.021, 5.862, 7.908], [-1.985, 3.454, 8.418], [-5.942, 3.508, 8.593], [-10.084, 3.49, 8.545], [-8.007, 6.98, 8.701], [-11.969, 6.975, 8.768], [-4.099, 0.073, 8.825], [-2.386, 3.212, 10.765], [-4.903, 3.151, 10.8], [-8.847, 2.729, 11.744], [-11.046, 3.114, 10.765], [-7.89, 0.431, 11.216], [-11.274, 0.576, 11.206], [-4.923, 0.686, 11.313], [-2.037, 0.886, 11.648], [-7.971, 4.81, 12.726], [-11.128, 4.743, 12.703], [-4.924, 4.658, 12.742], [-1.944, 4.691, 12.754], [-9.531, 6.777, 13.012], [-6.456, 6.674, 13.101], [-0.511, 6.797, 13.215], [-3.516, 6.73, 13.202], [-11.092, 1.848, 14.045], [-7.932, 1.734, 14.076], [-4.952, 1.815, 14.059], [-1.981, 1.892, 14.139], [-6.491, 3.912, 14.56], [-9.478, 3.826, 14.46], [-3.495, 3.925, 14.622], [-0.475, 3.938, 14.644], [-10.995, 6.006, 15.23], [-8.01, 6.013, 15.242], [-1.988, 6.029, 15.276], [-4.984, 6.018, 15.299], [-9.521, 1.087, 15.884], [-6.473, 1.099, 15.934], [-0.471, 1.104, 15.978], [-3.486, 1.11, 15.978], [-10.988, 3.182, 16.578], [-1.977, 3.193, 16.631], [-4.986, 3.198, 16.602], [-8.011, 3.171, 16.554], [-0.472, 5.281, 17.239], [-3.474, 5.278, 17.25], [-6.5, 5.264, 17.206], [-9.508, 5.244, 17.168], [-10.995, 0.366, 17.9], [-1.973, 0.384, 17.934], [-4.987, 0.377, 17.919], [-8.016, 0.375, 17.871], [-0.469, 2.466, 18.559], [-3.482, 2.47, 18.57], [-6.493, 2.466, 18.54], [-9.503, 2.458, 18.524], [-11.015, 4.553, 19.179], [-1.956, 4.566, 19.205], [-4.995, 4.558, 19.187], [-7.996, 4.555, 19.142], [-0.46, 6.633, 19.901], [-3.479, 6.634, 19.889], [-6.5, 6.621, 19.841], [-9.504, 6.606, 19.839], [-11.021, 1.747, 20.499], [-1.965, 1.735, 20.549], [-5.003, 1.746, 20.52], [-7.976, 1.734, 20.489]]}}, {"contact_face": "(210)", "contact_strains_percent": [4.2, 0.9], "area_angstrom2": 83.7, "formula": "Al38Ge88Ru38", "electron_barrier_eV": 0.72, "hole_barrier_eV": -0.07, "interface_energy_J_per_m2": 0.99, "k_mesh": [4, 2, 1], "largest_force_eV_per_angstrom": 0.08, "relaxation_settled": true, "thickest_mixed_layer_angstrom": 1.8, "contact_atoms": 76, "contact_atoms_over_3.6_angstrom_from_the_semiconductors": 43, "structure_from_the_learned_potential": {"lattice_angstrom": [[0.0, 6.951, 0.0], [-12.04, 0.0, 0.0], [4.421, 2.424, 36.483]], "species": ["Ru", "Ru", "Ru", "Ru", "Al", "Al", "Al", "Al", "Ru", "Ru", "Ru", "Ru", "Al", "Al", "Al", "Al", "Ru", "Ru", "Ru", "Ru", "Al", "Al", "Al", "Ge", "Ru", "Ge", "Ge", "Ge", "Ge", "Ge", "Ge", "Ge", "Ge", "Ge", "Ge", "Ge", "Ge", "Ge", "Ge", "Ge", "Ge", "Ge", "Ge", "Ge", "Ge", "Ge", "Ge", "Ge", "Ge", "Ge", "Ge", "Ge", "Ge", "Ge", "Ge", "Ge", "Ge", "Ge", "Ge", "Ge", "Ge", "Ge", "Ge", "Ge", "Ge", "Ge", "Ge", "Ge", "Ge", "Ge", "Ge", "Ge", "Ge", "Ge", "Ge", "Ge", "Ge", "Ge", "Ge", "Ge", "Ge", "Ge", "Ge", "Ge", "Ge", "Ge", "Ge", "Ge", "Ge", "Ge", "Ge", "Ge", "Ge", "Ge", "Ge", "Ge", "Ge", "Ge", "Ge", "Ge", "Ge", "Ge", "Ge", "Ge", "Ru", "Ge", "Ge", "Ge", "Ge", "Ge", "Ge", "Ge", "Ge", "Al", "Al", "Al", "Ru", "Ru", "Ru", "Ru", "Al", "Al", "Al", "Al", "Ru", "Ru", "Ru", "Ru", "Al", "Al", "Al", "Al", "Ru", "Ru", "Ru", "Ru", "Al", "Al", "Al", "Al", "Ru", "Ru", "Ru", "Ru", "Al", "Al", "Al", "Al", "Ru", "Ru", "Ru", "Ru", "Al", "Al", "Al", "Al", "Ru", "Ru", "Ru", "Ru", "Al", "Al", "Al", "Al"], "cartesian_positions_angstrom": [[-2.395, 0.929, -15.27], [-8.436, 0.921, -15.212], [-11.471, 0.926, -15.212], [-5.429, 0.929, -15.168], [-9.966, 5.817, -14.611], [-0.909, 5.818, -14.598], [-6.919, 5.814, -14.562], [-3.926, 5.844, -14.569], [-2.415, 3.772, -13.957], [-11.426, 3.734, -13.82], [-8.473, 3.716, -13.751], [-5.425, 3.706, -13.739], [-3.818, 1.662, -13.4], [-9.971, 1.637, -13.372], [-6.99, 1.646, -13.296], [-0.917, 1.741, -13.316], [-2.374, 6.623, -12.546], [-8.496, 6.518, -12.542], [-11.446, 6.47, -12.512], [-5.435, 6.635, -12.36], [-6.924, 4.554, -12.046], [-3.758, 4.615, -12.028], [-1.005, 4.458, -12.005], [-10.003, 4.434, -11.895], [-2.481, 2.467, -11.25], [-5.15, 2.505, -11.227], [-9.969, 0.491, -10.86], [-0.831, 0.623, -10.829], [-3.744, 0.3, -10.665], [-7.095, 6.86, -10.661], [-10.061, 3.612, -9.089], [-2.079, 3.391, -8.967], [-5.992, 3.458, -8.825], [-10.062, 1.278, -8.0], [-0.122, 0.011, -8.53], [-7.919, 0.021, -8.392], [-3.957, 6.913, -8.314], [-0.059, 4.564, -7.922], [-8.059, 4.561, -7.862], [-3.985, 4.538, -7.816], [-5.946, 1.234, -7.705], [-2.011, 1.26, -7.681], [-6.02, 1.158, -5.325], [-8.027, 4.634, -5.325], [-2.007, 1.158, -5.325], [-4.013, 4.634, -5.325], [-10.033, 1.158, -5.325], [0.0, 4.634, -5.325], [-4.013, 2.317, -4.506], [-6.02, 5.793, -4.506], [0.0, 2.317, -4.506], [-2.007, 5.793, -4.506], [-8.027, 2.317, -4.506], [-10.033, 5.793, -4.506], [-4.013, 2.317, -2.048], [-6.02, 5.793, -2.048], [0.0, 2.317, -2.048], [-2.007, 5.793, -2.048], [-8.027, 2.317, -2.048], [-10.033, 5.793, -2.048], [-2.007, 3.476, -1.229], [-4.013, 6.951, -1.229], [-10.033, 3.476, -1.229], [0.0, 6.951, -1.229], [-6.02, 3.476, -1.229], [-8.027, 6.951, -1.229], [-2.007, 3.476, 1.229], [-4.013, 6.951, 1.229], [-10.033, 3.476, 1.229], [0.0, 6.951, 1.229], [-6.02, 3.476, 1.229], [-8.027, 6.951, 1.229], [0.0, 4.634, 2.048], [-2.007, 1.158, 2.048], [-8.027, 4.634, 2.048], [-10.033, 1.158, 2.048], [-4.013, 4.634, 2.048], [-6.02, 1.158, 2.048], [0.0, 4.634, 4.506], [-2.007, 1.158, 4.506], [-8.027, 4.634, 4.506], [-10.033, 1.158, 4.506], [-4.013, 4.634, 4.506], [-6.02, 1.158, 4.506], [-10.033, 5.793, 5.325], [0.0, 2.317, 5.325], [-6.02, 5.793, 5.325], [-8.027, 2.317, 5.325], [-2.007, 5.793, 5.325], [-4.013, 2.317, 5.325], [-4.016, 2.277, 7.734], [-8.1, 2.302, 7.778], [-10.045, 5.766, 7.817], [-6.008, 5.848, 7.814], [-2.043, 5.846, 7.814], [-12.024, 2.323, 7.8], [-6.036, 3.476, 8.415], [-2.051, 3.493, 8.53], [-12.026, 6.959, 8.659], [-8.063, 6.95, 8.667], [-10.052, 3.463, 8.753], [-4.045, 0.054, 8.873], [-5.372, 3.483, 10.718], [-2.852, 3.851, 10.821], [-10.008, 2.478, 10.993], [-11.653, 0.595, 11.059], [-8.425, 0.56, 11.082], [-5.388, 0.769, 11.167], [-2.91, 6.4, 11.424], [-9.962, 4.726, 12.001], [-7.065, 4.759, 12.135], [-0.785, 4.758, 12.145], [-2.581, 2.378, 12.84], [-11.552, 2.424, 12.874], [-8.47, 2.441, 12.901], [-5.507, 2.47, 13.022], [-10.035, 0.194, 12.997], [-1.065, 0.288, 13.03], [-6.992, 0.278, 13.093], [-4.031, 0.43, 13.328], [-5.435, 5.348, 14.192], [-2.585, 5.364, 14.198], [-8.534, 5.376, 14.242], [-11.518, 5.393, 14.253], [-1.032, 3.308, 14.54], [-7.025, 3.313, 14.661], [-10.038, 3.266, 14.645], [-3.978, 3.242, 14.744], [-8.514, 1.14, 15.333], [-11.555, 1.152, 15.326], [-2.505, 1.139, 15.4], [-5.532, 1.144, 15.41], [-1.018, 6.084, 16.031], [-7.011, 6.078, 16.039], [-10.034, 6.1, 16.041], [-4.013, 6.069, 16.096], [-5.517, 3.98, 16.728], [-2.492, 3.984, 16.72], [-11.556, 3.978, 16.686], [-8.535, 3.983, 16.705], [-4.013, 1.909, 17.356], [-1.004, 1.921, 17.302], [-10.043, 1.914, 17.286], [-7.029, 1.918, 17.315], [-5.52, 6.798, 18.034], [-2.5, 6.8, 18.041], [-11.558, 6.805, 18.008], [-8.526, 6.802, 18.003], [-4.01, 4.706, 18.686], [-1.008, 4.712, 18.665], [-10.044, 4.72, 18.631], [-7.024, 4.711, 18.658], [-5.527, 2.622, 19.302], [-2.495, 2.62, 19.307], [-11.554, 2.631, 19.282], [-8.531, 2.623, 19.262], [-4.01, 0.538, 20.003], [-1.002, 0.552, 19.998], [-10.044, 0.571, 19.942], [-7.032, 0.547, 19.967], [-5.523, 5.437, 20.633], [-2.504, 5.444, 20.66], [-11.557, 5.44, 20.605], [-8.524, 5.446, 20.59]]}, "structure_relaxed_in_r2scan": {"lattice_angstrom": [[0.0, 6.951, 0.0], [-12.04, 0.0, 0.0], [4.427, 2.396, 36.46]], "species": ["Ru", "Ru", "Ru", "Ru", "Al", "Al", "Al", "Al", "Ru", "Ru", "Ru", "Ru", "Al", "Al", "Al", "Al", "Ru", "Ru", "Ru", "Ru", "Al", "Al", "Al", "Ge", "Ru", "Ge", "Ge", "Ge", "Ge", "Ge", "Ge", "Ge", "Ge", "Ge", "Ge", "Ge", "Ge", "Ge", "Ge", "Ge", "Ge", "Ge", "Ge", "Ge", "Ge", "Ge", "Ge", "Ge", "Ge", "Ge", "Ge", "Ge", "Ge", "Ge", "Ge", "Ge", "Ge", "Ge", "Ge", "Ge", "Ge", "Ge", "Ge", "Ge", "Ge", "Ge", "Ge", "Ge", "Ge", "Ge", "Ge", "Ge", "Ge", "Ge", "Ge", "Ge", "Ge", "Ge", "Ge", "Ge", "Ge", "Ge", "Ge", "Ge", "Ge", "Ge", "Ge", "Ge", "Ge", "Ge", "Ge", "Ge", "Ge", "Ge", "Ge", "Ge", "Ge", "Ge", "Ge", "Ge", "Ge", "Ge", "Ge", "Ge", "Ru", "Ge", "Ge", "Ge", "Ge", "Ge", "Ge", "Ge", "Ge", "Al", "Al", "Al", "Ru", "Ru", "Ru", "Ru", "Al", "Al", "Al", "Al", "Ru", "Ru", "Ru", "Ru", "Al", "Al", "Al", "Al", "Ru", "Ru", "Ru", "Ru", "Al", "Al", "Al", "Al", "Ru", "Ru", "Ru", "Ru", "Al", "Al", "Al", "Al", "Ru", "Ru", "Ru", "Ru", "Al", "Al", "Al", "Al", "Ru", "Ru", "Ru", "Ru", "Al", "Al", "Al", "Al"], "cartesian_positions_angstrom": [[-2.389, 0.954, -15.262], [-8.434, 0.946, -15.21], [-11.484, 0.95, -15.209], [-5.444, 0.96, -15.149], [-9.978, 5.838, -14.598], [-0.923, 5.827, -14.572], [-6.913, 5.815, -14.538], [-3.929, 5.867, -14.541], [-2.423, 3.793, -13.949], [-11.43, 3.743, -13.812], [-8.503, 3.727, -13.75], [-5.42, 3.715, -13.718], [-3.813, 1.674, -13.39], [-9.981, 1.636, -13.364], [-7.004, 1.673, -13.286], [-0.921, 1.767, -13.29], [-2.369, 6.634, -12.523], [-8.498, 6.509, -12.574], [-11.441, 6.454, -12.52], [-5.453, 6.649, -12.366], [-6.959, 4.556, -12.026], [-3.747, 4.642, -12.02], [-1.014, 4.456, -11.984], [-10.014, 4.406, -11.827], [-2.497, 2.45, -11.266], [-5.131, 2.548, -11.185], [-9.973, 0.478, -10.874], [-0.827, 0.636, -10.81], [-3.768, 0.288, -10.653], [-7.121, 6.842, -10.665], [-10.076, 3.621, -9.079], [-2.061, 3.382, -8.964], [-5.997, 3.456, -8.79], [-10.052, 1.266, -7.976], [-0.112, 0.01, -8.513], [-7.928, 0.006, -8.381], [-3.958, 6.904, -8.307], [-0.066, 4.554, -7.919], [-8.081, 4.544, -7.874], [-3.967, 4.514, -7.823], [-5.951, 1.224, -7.705], [-2.011, 1.266, -7.671], [-6.02, 1.158, -5.325], [-8.027, 4.634, -5.325], [-2.007, 1.158, -5.325], [-4.013, 4.634, -5.325], [-10.033, 1.158, -5.325], [0.0, 4.634, -5.325], [-4.013, 2.317, -4.506], [-6.02, 5.793, -4.506], [0.0, 2.317, -4.506], [-2.007, 5.793, -4.506], [-8.027, 2.317, -4.506], [-10.033, 5.793, -4.506], [-4.013, 2.317, -2.048], [-6.02, 5.793, -2.048], [0.0, 2.317, -2.048], [-2.007, 5.793, -2.048], [-8.027, 2.317, -2.048], [-10.033, 5.793, -2.048], [-2.007, 3.476, -1.229], [-4.013, 6.951, -1.229], [-10.033, 3.476, -1.229], [0.0, 6.951, -1.229], [-6.02, 3.476, -1.229], [-8.027, 6.951, -1.229], [-2.007, 3.476, 1.229], [-4.013, 6.951, 1.229], [-10.033, 3.476, 1.229], [0.0, 6.951, 1.229], [-6.02, 3.476, 1.229], [-8.027, 6.951, 1.229], [0.0, 4.634, 2.048], [-2.007, 1.158, 2.048], [-8.027, 4.634, 2.048], [-10.033, 1.158, 2.048], [-4.013, 4.634, 2.048], [-6.02, 1.158, 2.048], [0.0, 4.634, 4.506], [-2.007, 1.158, 4.506], [-8.027, 4.634, 4.506], [-10.033, 1.158, 4.506], [-4.013, 4.634, 4.506], [-6.02, 1.158, 4.506], [-10.033, 5.793, 5.325], [0.0, 2.317, 5.325], [-6.02, 5.793, 5.325], [-8.027, 2.317, 5.325], [-2.007, 5.793, 5.325], [-4.013, 2.317, 5.325], [-4.004, 2.277, 7.733], [-8.085, 2.302, 7.788], [-10.036, 5.749, 7.823], [-5.986, 5.842, 7.817], [-2.034, 5.831, 7.799], [-12.036, 2.323, 7.81], [-6.019, 3.469, 8.403], [-2.053, 3.492, 8.528], [-12.024, 6.94, 8.651], [-8.046, 6.933, 8.664], [-10.051, 3.448, 8.739], [-4.005, 0.032, 8.828], [-5.369, 3.482, 10.709], [-2.868, 3.837, 10.813], [-10.008, 2.496, 11.004], [-11.668, 0.596, 11.058], [-8.408, 0.559, 11.09], [-5.372, 0.764, 11.19], [-2.895, 6.423, 11.398], [-9.963, 4.719, 11.996], [-7.061, 4.776, 12.125], [-0.81, 4.781, 12.142], [-2.59, 2.384, 12.818], [-11.582, 2.412, 12.868], [-8.45, 2.43, 12.899], [-5.504, 2.485, 13.025], [-10.038, 0.179, 12.99], [-1.057, 0.305, 13.081], [-7.004, 0.273, 13.142], [-4.042, 0.424, 13.336], [-5.425, 5.344, 14.21], [-2.6, 5.378, 14.207], [-8.532, 5.378, 14.254], [-11.533, 5.401, 14.264], [-1.04, 3.333, 14.545], [-7.035, 3.331, 14.663], [-10.044, 3.28, 14.615], [-3.977, 3.239, 14.742], [-8.512, 1.142, 15.316], [-11.569, 1.161, 15.31], [-2.494, 1.141, 15.371], [-5.538, 1.142, 15.392], [-1.023, 6.088, 16.042], [-7.011, 6.082, 16.048], [-10.04, 6.105, 16.038], [-4.018, 6.075, 16.115], [-5.518, 3.974, 16.713], [-2.488, 3.984, 16.71], [-11.562, 3.978, 16.669], [-8.543, 3.984, 16.688], [-4.009, 1.904, 17.336], [-1.001, 1.916, 17.297], [-10.046, 1.915, 17.261], [-7.034, 1.912, 17.297], [-5.523, 6.813, 18.038], [-2.5, 6.811, 18.044], [-11.552, 6.812, 18.004], [-8.534, 6.81, 17.999], [-4.011, 4.7, 18.675], [-1.012, 4.71, 18.656], [-10.046, 4.71, 18.618], [-7.018, 4.704, 18.643], [-5.527, 2.612, 19.288], [-2.493, 2.604, 19.296], [-11.552, 2.626, 19.277], [-8.534, 2.618, 19.24], [-4.012, 0.547, 19.998], [-0.995, 0.546, 19.998], [-10.045, 0.573, 19.938], [-7.037, 0.55, 19.954], [-5.525, 5.433, 20.622], [-2.509, 5.45, 20.661], [-11.555, 5.425, 20.598], [-8.522, 5.44, 20.58]]}}, {"contact_face": "(100)", "contact_strains_percent": [-1.1, -4.8], "area_angstrom2": 83.7, "formula": "Al40Ge92Ru48", "electron_barrier_eV": 0.64, "hole_barrier_eV": 0.01, "interface_energy_J_per_m2": 1.0, "k_mesh": [4, 4, 1], "largest_force_eV_per_angstrom": 0.103, "relaxation_settled": true, "thickest_mixed_layer_angstrom": 0.0, "contact_atoms": 88, "contact_atoms_over_3.6_angstrom_from_the_semiconductors": 50, "structure_from_the_learned_potential": {"lattice_angstrom": [[-8.027, 0.0, 0.0], [2.007, -10.427, 0.0], [-0.026, -4.341, 37.44]], "species": ["Ru", "Ru", "Ru", "Ru", "Ru", "Ru", "Ru", "Ru", "Ru", "Ru", "Al", "Al", "Al", "Al", "Al", "Al", "Al", "Al", "Al", "Al", "Ru", "Ru", "Ru", "Ru", "Ru", "Ru", "Ru", "Ru", "Ru", "Ru", "Ge", "Ge", "Ge", "Ge", "Ge", "Ge", "Ge", "Ge", "Ge", "Ge", "Ge", "Ge", "Ge", "Ge", "Ge", "Ge", "Ge", "Ge", "Ge", "Ge", "Ge", "Ge", "Ge", "Ge", "Ge", "Ge", "Ge", "Ge", "Ge", "Ge", "Ge", "Ge", "Ge", "Ge", "Ge", "Ge", "Ge", "Ge", "Ge", "Ge", "Ge", "Ge", "Ge", "Ge", "Ge", "Ge", "Ge", "Ge", "Ge", "Ge", "Ge", "Ge", "Ge", "Ge", "Ge", "Ge", "Ge", "Ge", "Ge", "Ge", "Ge", "Ge", "Ge", "Ge", "Ge", "Ge", "Ge", "Ge", "Ge", "Ge", "Ge", "Ge", "Ge", "Ge", "Ge", "Ge", "Ge", "Ge", "Ge", "Ge", "Ge", "Ge", "Ge", "Ge", "Ge", "Ge", "Ge", "Ge", "Ge", "Ge", "Ge", "Ge", "Ru", "Ru", "Ru", "Ru", "Ru", "Ru", "Ru", "Ru", "Al", "Al", "Al", "Al", "Al", "Al", "Al", "Al", "Al", "Al", "Ru", "Ru", "Ru", "Ru", "Ru", "Ru", "Ru", "Ru", "Ru", "Ru", "Al", "Al", "Al", "Al", "Al", "Al", "Al", "Al", "Al", "Al", "Ru", "Ru", "Ru", "Ru", "Ru", "Ru", "Ru", "Ru", "Ru", "Ru", "Al", "Al", "Al", "Al", "Al", "Al", "Al", "Al", "Al", "Al"], "cartesian_positions_angstrom": [[0.005, -0.603, -15.72], [-4.01, -0.603, -15.721], [-6.016, -2.709, -15.72], [-2.002, -2.709, -15.72], [-4.009, -8.936, -15.678], [0.005, -8.936, -15.677], [0.004, -4.803, -15.677], [-4.008, -4.803, -15.677], [-6.015, -6.869, -15.659], [-2.002, -6.868, -15.66], [-6.016, -0.588, -14.233], [-2.003, -0.588, -14.233], [0.004, -2.721, -14.236], [-4.01, -2.72, -14.236], [-2.003, -8.921, -14.159], [-6.016, -8.921, -14.158], [-6.016, -4.812, -14.158], [-2.002, -4.812, -14.158], [-4.009, -6.87, -14.122], [0.004, -6.87, -14.122], [0.003, -0.615, -12.705], [-4.01, -0.615, -12.705], [-2.004, -2.683, -12.702], [-6.017, -2.683, -12.702], [0.004, -8.963, -12.512], [-4.01, -8.963, -12.514], [-4.009, -4.785, -12.509], [0.004, -4.784, -12.51], [-2.003, -6.868, -12.425], [-6.016, -6.868, -12.421], [-4.01, -2.633, -11.222], [0.003, -2.633, -11.222], [-2.003, -0.656, -11.137], [-6.016, -0.656, -11.137], [-2.004, -9.095, -11.091], [-6.016, -9.095, -11.09], [-2.002, -4.639, -11.098], [-6.016, -4.639, -11.098], [-4.009, -6.88, -11.02], [0.003, -6.88, -11.02], [-4.008, -2.302, -7.979], [0.006, -2.301, -7.979], [-6.013, -10.285, -8.766], [-2.0, -10.285, -8.766], [-2.001, -3.586, -8.74], [-6.015, -3.586, -8.74], [0.004, -6.956, -8.544], [-4.009, -6.956, -8.544], [-4.007, -9.269, -7.755], [0.006, -9.268, -7.755], [-2.002, -5.81, -7.734], [-6.016, -5.81, -7.734], [0.0, -2.317, -5.325], [0.0, -9.268, -5.325], [-4.013, -2.317, -5.325], [-4.013, -9.268, -5.325], [-6.02, -5.793, -5.325], [-2.007, -5.793, -5.325], [-6.02, -1.158, -4.506], [-6.02, -8.11, -4.506], [-2.007, -1.158, -4.506], [-2.007, -8.11, -4.506], [-4.013, -4.634, -4.506], [0.0, -4.634, -4.506], [-6.02, -1.158, -2.048], [-6.02, -8.11, -2.048], [-2.007, -1.158, -2.048], [-2.007, -8.11, -2.048], [-4.013, -4.634, -2.048], [0.0, -4.634, -2.048], [-4.013, 0.0, -1.229], [-4.013, -6.951, -1.229], [0.0, 0.0, -1.229], [0.0, -6.951, -1.229], [-2.007, -3.476, -1.229], [-6.02, -3.476, -1.229], [-4.013, 0.0, 1.229], [-4.013, -6.951, 1.229], [0.0, 0.0, 1.229], [0.0, -6.951, 1.229], [-2.007, -3.476, 1.229], [-6.02, -3.476, 1.229], [0.0, -9.268, 2.048], [-2.007, -5.793, 2.048], [-4.013, -9.268, 2.048], [-6.02, -5.793, 2.048], [0.0, -2.317, 2.048], [-4.013, -2.317, 2.048], [0.0, -9.268, 4.506], [-2.007, -5.793, 4.506], [-4.013, -9.268, 4.506], [-6.02, -5.793, 4.506], [0.0, -2.317, 4.506], [-4.013, -2.317, 4.506], [-6.02, -8.11, 5.325], [0.0, -4.634, 5.325], [-2.007, -8.11, 5.325], [-4.013, -4.634, 5.325], [-6.02, -1.158, 5.325], [-2.007, -1.158, 5.325], [-6.027, -8.102, 7.724], [-2.01, -8.11, 7.739], [0.013, -4.634, 7.752], [-4.024, -4.624, 7.764], [-4.021, -6.953, 8.512], [-0.004, -6.951, 8.513], [-2.016, -10.351, 8.738], [-6.026, -10.326, 8.706], [-1.991, -3.619, 8.744], [-6.032, -3.582, 8.801], [-2.008, -1.182, 7.957], [-6.031, -1.171, 7.927], [-4.034, -7.046, 10.968], [-0.003, -7.038, 10.968], [-2.025, -4.816, 11.027], [-5.988, -9.341, 11.03], [-2.041, -9.324, 11.091], [-6.037, -4.784, 11.138], [-2.127, -0.862, 11.31], [-5.77, -1.088, 11.721], [0.017, -2.804, 11.086], [-4.08, -2.761, 11.104], [-2.027, -7.06, 12.358], [-6.019, -7.061, 12.369], [-0.005, -9.144, 12.435], [-4.007, -9.195, 12.466], [-0.018, -4.941, 12.453], [-4.033, -4.909, 12.448], [0.026, -0.841, 12.621], [-2.036, -2.871, 12.635], [-4.028, -7.04, 14.05], [-0.014, -7.045, 14.057], [-2.021, -9.13, 14.084], [-6.033, -4.966, 14.068], [-6.033, -9.111, 14.103], [-2.026, -4.994, 14.1], [0.034, -2.896, 14.12], [-2.072, -0.773, 14.121], [-6.036, -0.75, 14.26], [-4.076, -2.868, 14.102], [-0.028, -9.124, 15.58], [-0.006, -4.963, 15.577], [-6.038, -7.042, 15.579], [-2.023, -7.041, 15.58], [-4.023, -9.098, 15.609], [-4.041, -4.965, 15.584], [-0.039, -0.79, 15.637], [-4.027, -0.796, 15.652], [-6.026, -2.876, 15.642], [-2.033, -2.878, 15.615], [-4.032, -7.03, 17.138], [-4.022, -2.885, 17.162], [-6.04, -4.968, 17.144], [-0.018, -7.042, 17.128], [-2.021, -9.118, 17.149], [-6.051, -0.773, 17.161], [-0.03, -2.878, 17.148], [-2.024, -4.957, 17.127], [-6.044, -9.124, 17.136], [-2.023, -0.784, 17.165], [-6.042, -7.044, 18.667], [-6.043, -2.87, 18.684], [-0.022, -4.957, 18.668], [-2.024, -7.039, 18.666], [-4.035, -9.123, 18.678], [-0.022, -0.784, 18.689], [-2.025, -2.872, 18.687], [-4.031, -4.957, 18.671], [-0.019, -9.125, 18.679], [-4.035, -0.784, 18.692], [-4.034, -7.044, 20.202], [-4.035, -2.863, 20.216], [-6.042, -4.952, 20.201], [-0.021, -7.044, 20.203], [-2.028, -9.128, 20.213], [-6.042, -0.781, 20.22], [-0.021, -2.863, 20.217], [-2.027, -4.952, 20.206], [-6.04, -9.131, 20.215], [-2.028, -0.783, 20.22]]}, "structure_relaxed_in_r2scan": {"lattice_angstrom": [[-8.027, 0.0, 0.0], [2.007, -10.427, 0.0], [-0.023, -4.35, 37.491]], "species": ["Ru", "Ru", "Ru", "Ru", "Ru", "Ru", "Ru", "Ru", "Ru", "Ru", "Al", "Al", "Al", "Al", "Al", "Al", "Al", "Al", "Al", "Al", "Ru", "Ru", "Ru", "Ru", "Ru", "Ru", "Ru", "Ru", "Ru", "Ru", "Ge", "Ge", "Ge", "Ge", "Ge", "Ge", "Ge", "Ge", "Ge", "Ge", "Ge", "Ge", "Ge", "Ge", "Ge", "Ge", "Ge", "Ge", "Ge", "Ge", "Ge", "Ge", "Ge", "Ge", "Ge", "Ge", "Ge", "Ge", "Ge", "Ge", "Ge", "Ge", "Ge", "Ge", "Ge", "Ge", "Ge", "Ge", "Ge", "Ge", "Ge", "Ge", "Ge", "Ge", "Ge", "Ge", "Ge", "Ge", "Ge", "Ge", "Ge", "Ge", "Ge", "Ge", "Ge", "Ge", "Ge", "Ge", "Ge", "Ge", "Ge", "Ge", "Ge", "Ge", "Ge", "Ge", "Ge", "Ge", "Ge", "Ge", "Ge", "Ge", "Ge", "Ge", "Ge", "Ge", "Ge", "Ge", "Ge", "Ge", "Ge", "Ge", "Ge", "Ge", "Ge", "Ge", "Ge", "Ge", "Ge", "Ge", "Ge", "Ge", "Ru", "Ru", "Ru", "Ru", "Ru", "Ru", "Ru", "Ru", "Al", "Al", "Al", "Al", "Al", "Al", "Al", "Al", "Al", "Al", "Ru", "Ru", "Ru", "Ru", "Ru", "Ru", "Ru", "Ru", "Ru", "Ru", "Al", "Al", "Al", "Al", "Al", "Al", "Al", "Al", "Al", "Al", "Ru", "Ru", "Ru", "Ru", "Ru", "Ru", "Ru", "Ru", "Ru", "Ru", "Al", "Al", "Al", "Al", "Al", "Al", "Al", "Al", "Al", "Al"], "cartesian_positions_angstrom": [[0.004, -0.596, -15.738], [-4.01, -0.596, -15.738], [-6.016, -2.704, -15.741], [-2.003, -2.703, -15.74], [-4.01, -8.93, -15.693], [0.004, -8.928, -15.695], [0.003, -4.798, -15.694], [-4.01, -4.798, -15.692], [-6.016, -6.861, -15.676], [-2.002, -6.857, -15.675], [-6.017, -0.583, -14.219], [-2.004, -0.58, -14.22], [0.003, -2.718, -14.232], [-4.009, -2.716, -14.232], [-2.002, -8.909, -14.14], [-6.018, -8.91, -14.138], [-6.017, -4.808, -14.136], [-2.002, -4.805, -14.136], [-4.01, -6.865, -14.104], [0.005, -6.864, -14.102], [0.003, -0.601, -12.713], [-4.01, -0.6, -12.712], [-2.005, -2.686, -12.709], [-6.016, -2.687, -12.712], [0.003, -8.941, -12.499], [-4.01, -8.94, -12.504], [-4.009, -4.801, -12.477], [0.003, -4.8, -12.477], [-2.003, -6.855, -12.408], [-6.016, -6.855, -12.4], [-4.012, -2.63, -11.291], [0.004, -2.63, -11.296], [-2.004, -0.636, -11.149], [-6.018, -0.636, -11.154], [-2.004, -9.079, -11.084], [-6.017, -9.081, -11.085], [-2.003, -4.64, -11.069], [-6.015, -4.641, -11.071], [-4.008, -6.891, -11.007], [0.002, -6.888, -11.008], [-4.007, -2.318, -8.025], [0.006, -2.319, -8.022], [-6.014, -10.286, -8.761], [-1.999, -10.282, -8.759], [-2.003, -3.63, -8.733], [-6.014, -3.629, -8.734], [0.004, -6.97, -8.546], [-4.009, -6.971, -8.546], [-4.009, -9.286, -7.745], [0.006, -9.284, -7.745], [-2.004, -5.83, -7.723], [-6.016, -5.829, -7.724], [0.0, -2.317, -5.325], [0.0, -9.268, -5.325], [-4.013, -2.317, -5.325], [-4.013, -9.268, -5.325], [-6.02, -5.793, -5.325], [-2.007, -5.793, -5.325], [-6.02, -1.158, -4.506], [-6.02, -8.11, -4.506], [-2.007, -1.158, -4.506], [-2.007, -8.11, -4.506], [-4.013, -4.634, -4.506], [0.0, -4.634, -4.506], [-6.02, -1.158, -2.048], [-6.02, -8.11, -2.048], [-2.007, -1.158, -2.048], [-2.007, -8.11, -2.048], [-4.013, -4.634, -2.048], [0.0, -4.634, -2.048], [-4.013, 0.0, -1.229], [-4.013, -6.951, -1.229], [0.0, 0.0, -1.229], [0.0, -6.951, -1.229], [-2.007, -3.476, -1.229], [-6.02, -3.476, -1.229], [-4.013, 0.0, 1.229], [-4.013, -6.951, 1.229], [0.0, 0.0, 1.229], [0.0, -6.951, 1.229], [-2.007, -3.476, 1.229], [-6.02, -3.476, 1.229], [0.0, -9.268, 2.048], [-2.007, -5.793, 2.048], [-4.013, -9.268, 2.048], [-6.02, -5.793, 2.048], [0.0, -2.317, 2.048], [-4.013, -2.317, 2.048], [0.0, -9.268, 4.506], [-2.007, -5.793, 4.506], [-4.013, -9.268, 4.506], [-6.02, -5.793, 4.506], [0.0, -2.317, 4.506], [-4.013, -2.317, 4.506], [-6.02, -8.11, 5.325], [0.0, -4.634, 5.325], [-2.007, -8.11, 5.325], [-4.013, -4.634, 5.325], [-6.02, -1.158, 5.325], [-2.007, -1.158, 5.325], [-6.027, -8.087, 7.711], [-2.007, -8.111, 7.729], [0.004, -4.617, 7.748], [-4.043, -4.622, 7.746], [-4.018, -6.95, 8.51], [-0.006, -6.94, 8.504], [-2.018, -10.344, 8.732], [-6.021, -10.302, 8.684], [-2.025, -3.624, 8.698], [-6.033, -3.569, 8.788], [-2.01, -1.173, 7.964], [-6.034, -1.165, 7.93], [-4.021, -7.045, 10.958], [-0.0, -7.035, 10.944], [-2.021, -4.826, 10.992], [-5.994, -9.322, 11.001], [-2.036, -9.331, 11.078], [-6.038, -4.8, 11.141], [-2.184, -0.836, 11.438], [-5.72, -1.096, 11.786], [0.065, -2.85, 11.218], [-4.078, -2.778, 11.045], [-2.029, -7.091, 12.335], [-6.008, -7.066, 12.337], [0.015, -9.099, 12.441], [-4.017, -9.196, 12.452], [-0.036, -4.993, 12.464], [-4.015, -4.919, 12.432], [0.036, -0.83, 12.597], [-2.032, -2.878, 12.638], [-4.025, -7.04, 14.029], [-0.01, -7.048, 14.063], [-2.016, -9.142, 14.063], [-6.034, -4.957, 14.04], [-6.029, -9.114, 14.1], [-2.03, -5.001, 14.094], [0.051, -2.899, 14.106], [-2.069, -0.764, 14.13], [-6.039, -0.751, 14.28], [-4.09, -2.862, 14.074], [-0.028, -9.127, 15.601], [-0.004, -4.957, 15.592], [-6.029, -7.039, 15.595], [-2.025, -7.05, 15.599], [-4.015, -9.097, 15.62], [-4.045, -4.955, 15.588], [-0.043, -0.8, 15.647], [-4.024, -0.802, 15.682], [-6.02, -2.877, 15.665], [-2.032, -2.875, 15.614], [-4.03, -7.027, 17.146], [-4.015, -2.89, 17.184], [-6.039, -4.97, 17.158], [-0.015, -7.04, 17.136], [-2.018, -9.119, 17.166], [-6.052, -0.773, 17.18], [-0.031, -2.88, 17.164], [-2.024, -4.952, 17.131], [-6.042, -9.129, 17.142], [-2.02, -0.788, 17.188], [-6.039, -7.049, 18.688], [-6.041, -2.87, 18.72], [-0.022, -4.958, 18.691], [-2.023, -7.038, 18.686], [-4.034, -9.123, 18.702], [-0.018, -0.785, 18.716], [-2.023, -2.871, 18.715], [-4.029, -4.958, 18.694], [-0.015, -9.125, 18.705], [-4.034, -0.783, 18.727], [-4.032, -7.044, 20.234], [-4.032, -2.868, 20.253], [-6.04, -4.959, 20.231], [-0.018, -7.044, 20.234], [-2.026, -9.125, 20.245], [-6.041, -0.782, 20.257], [-0.019, -2.869, 20.253], [-2.024, -4.955, 20.239], [-6.038, -9.132, 20.251], [-2.024, -0.783, 20.255]]}}, {"contact_face": "(100)", "contact_strains_percent": [4.9, -4.8], "area_angstrom2": 97.6, "formula": "Al55Ge109Ru54", "electron_barrier_eV": 0.65, "hole_barrier_eV": 0.01, "interface_energy_J_per_m2": 1.08, "k_mesh": [4, 2, 1], "largest_force_eV_per_angstrom": 0.075, "relaxation_settled": true, "thickest_mixed_layer_angstrom": 0.0, "contact_atoms": 109, "contact_atoms_over_3.6_angstrom_from_the_semiconductors": 77, "structure_from_the_learned_potential": {"lattice_angstrom": [[0.0, 6.951, 0.0], [-14.047, -3.476, 0.0], [3.572, -0.985, 40.329]], "species": ["Ru", "Ru", "Ru", "Ru", "Ru", "Ru", "Ru", "Ru", "Ru", "Ru", "Ru", "Al", "Al", "Al", "Al", "Al", "Al", "Al", "Al", "Al", "Al", "Al", "Ru", "Ru", "Ru", "Ru", "Ru", "Ru", "Ru", "Ru", "Ru", "Ru", "Ge", "Ge", "Ge", "Ge", "Ge", "Ge", "Ge", "Ge", "Ge", "Ge", "Ge", "Ge", "Ge", "Ge", "Ge", "Ge", "Ge", "Ge", "Ge", "Ge", "Ge", "Ge", "Ge", "Ge", "Ge", "Ge", "Ge", "Ge", "Ge", "Ge", "Ge", "Ge", "Ge", "Ge", "Ge", "Ge", "Ge", "Ge", "Ge", "Ge", "Ge", "Ge", "Ge", "Ge", "Ge", "Ge", "Ge", "Ge", "Ge", "Ge", "Ge", "Ge", "Ge", "Ge", "Ge", "Ge", "Ge", "Ge", "Ge", "Ge", "Ge", "Ge", "Ge", "Ge", "Ge", "Ge", "Ge", "Ge", "Ge", "Ge", "Ge", "Ge", "Ge", "Ge", "Ge", "Ge", "Ge", "Ge", "Ge", "Ge", "Ge", "Ge", "Ge", "Ge", "Ge", "Ge", "Ge", "Ge", "Ge", "Ge", "Ge", "Ge", "Ge", "Ge", "Ge", "Ge", "Ge", "Ge", "Ge", "Ge", "Ge", "Ge", "Ge", "Ge", "Ge", "Ge", "Ge", "Ge", "Ge", "Al", "Al", "Al", "Al", "Al", "Al", "Al", "Al", "Al", "Al", "Al", "Ru", "Ru", "Ru", "Ru", "Ru", "Ru", "Ru", "Ru", "Ru", "Ru", "Ru", "Al", "Al", "Al", "Al", "Al", "Al", "Al", "Al", "Al", "Al", "Al", "Ru", "Ru", "Ru", "Ru", "Ru", "Ru", "Ru", "Ru", "Ru", "Ru", "Ru", "Al", "Al", "Al", "Al", "Al", "Al", "Al", "Al", "Al", "Al", "Al", "Ru", "Ru", "Ru", "Ru", "Ru", "Ru", "Ru", "Ru", "Ru", "Ru", "Ru", "Al", "Al", "Al", "Al", "Al", "Al", "Al", "Al", "Al", "Al", "Al"], "cartesian_positions_angstrom": [[-2.786, 3.982, -15.562], [-4.085, -0.113, -15.585], [-5.382, 2.756, -15.575], [-1.527, 1.142, -15.52], [-0.246, 5.259, -15.496], [-7.954, 1.491, -15.522], [-6.658, -1.348, -15.529], [-10.497, 0.236, -15.486], [-13.028, -1.048, -15.478], [-11.762, 3.078, -15.474], [-9.203, 4.361, -15.471], [-4.727, 4.74, -14.204], [-6.045, 0.722, -14.183], [-3.443, 1.944, -14.145], [-2.155, 6.01, -14.088], [-7.27, 3.541, -14.094], [-0.906, 3.201, -14.048], [-13.685, -3.111, -14.032], [-8.553, -0.508, -14.052], [-9.854, 2.322, -14.043], [-12.402, 1.01, -14.002], [-11.111, -1.804, -13.999], [-4.188, -0.208, -12.707], [-2.88, 3.983, -12.516], [-5.329, 2.576, -12.579], [-1.621, 1.124, -12.448], [-0.283, 5.226, -12.367], [-8.0, 1.691, -12.409], [-11.755, 3.084, -12.403], [-9.015, 4.501, -12.381], [-10.441, 0.287, -12.414], [-13.094, -1.068, -12.384], [-6.09, 0.518, -11.431], [-4.959, 4.794, -11.518], [-2.348, 6.047, -11.115], [-11.072, -1.793, -11.17], [-3.559, 1.772, -11.077], [-1.045, 3.192, -11.062], [-7.12, 3.571, -11.038], [-13.755, -3.147, -11.052], [-8.459, -0.44, -11.054], [-12.369, 0.947, -11.041], [-9.842, 2.494, -11.005], [-4.01, 4.669, -7.953], [-3.826, 0.106, -8.879], [-1.894, 3.48, -8.679], [-6.134, 3.445, -8.686], [-10.011, 3.366, -8.625], [-13.989, -3.386, -8.591], [-8.09, -0.101, -8.602], [-12.074, 0.129, -8.644], [-11.982, -2.259, -7.84], [-5.982, 1.082, -7.895], [-1.94, 1.214, -7.747], [-10.041, 1.113, -7.727], [-14.045, 1.25, -7.747], [-8.064, 4.572, -7.737], [-8.027, 4.634, -5.325], [-4.013, 4.634, -5.325], [-6.02, 1.158, -5.325], [0.0, 4.634, -5.325], [-2.007, 1.158, -5.325], [-10.033, 1.158, -5.325], [-12.04, -2.317, -5.325], [-6.02, -1.158, -4.506], [-2.007, 5.793, -4.506], [-4.013, 2.317, -4.506], [-12.04, 2.317, -4.506], [0.0, 2.317, -4.506], [-8.027, 2.317, -4.506], [-10.033, -1.158, -4.506], [-6.02, -1.158, -2.048], [-2.007, 5.793, -2.048], [-4.013, 2.317, -2.048], [-12.04, 2.317, -2.048], [0.0, 2.317, -2.048], [-8.027, 2.317, -2.048], [-10.033, -1.158, -2.048], [-4.013, 0.0, -1.229], [0.0, 6.951, -1.229], [-2.007, 3.476, -1.229], [-10.033, 3.476, -1.229], [-12.04, 0.0, -1.229], [-6.02, 3.476, -1.229], [-8.027, 0.0, -1.229], [-4.013, 0.0, 1.229], [0.0, 6.951, 1.229], [-2.007, 3.476, 1.229], [-10.033, 3.476, 1.229], [-12.04, 0.0, 1.229], [-6.02, 3.476, 1.229], [-8.027, 0.0, 1.229], [-2.007, 1.158, 2.048], [-12.04, -2.317, 2.048], [0.0, 4.634, 2.048], [-8.027, 4.634, 2.048], [-10.033, 1.158, 2.048], [-4.013, 4.634, 2.048], [-6.02, 1.158, 2.048], [-2.007, 1.158, 4.506], [-12.04, -2.317, 4.506], [0.0, 4.634, 4.506], [-8.027, 4.634, 4.506], [-10.033, 1.158, 4.506], [-4.013, 4.634, 4.506], [-6.02, 1.158, 4.506], [0.0, 2.317, 5.325], [-10.033, -1.158, 5.325], [-12.04, 2.317, 5.325], [-6.02, -1.158, 5.325], [-8.027, 2.317, 5.325], [-2.007, 5.793, 5.325], [-4.013, 2.317, 5.325], [-6.034, -1.148, 7.765], [-8.047, 2.31, 7.782], [-3.98, 2.331, 7.782], [-10.045, -1.174, 7.787], [-12.051, 2.333, 7.788], [-1.994, 5.768, 7.812], [-0.021, 2.33, 7.816], [-6.016, 3.473, 8.524], [-4.012, 0.001, 8.555], [-12.041, 0.015, 8.593], [-8.049, -0.008, 8.616], [-14.048, -3.464, 8.66], [-10.051, 3.464, 8.66], [-2.008, 3.473, 8.768], [-6.035, 3.46, 10.94], [-4.059, -0.005, 10.99], [-12.024, 0.016, 11.049], [-8.011, -0.019, 11.087], [-0.01, 0.019, 11.159], [-10.035, 3.48, 11.16], [-2.064, 3.466, 11.35], [-6.023, 1.196, 11.858], [-7.97, 4.588, 11.916], [-4.186, 4.696, 11.994], [-12.035, -2.233, 12.038], [-13.958, 1.177, 12.06], [-10.026, 1.128, 12.062], [-2.088, 1.022, 12.091], [-6.236, 1.282, 14.36], [-7.577, 4.182, 14.375], [-4.938, 5.339, 14.398], [-11.423, -1.346, 14.42], [-2.425, -0.173, 14.432], [-12.742, 1.574, 14.44], [-1.102, 3.872, 14.458], [-8.867, 0.063, 14.449], [-10.092, 2.777, 14.466], [-13.894, -2.502, 14.509], [-3.71, 2.577, 14.545], [-6.896, -0.757, 15.766], [-9.486, -2.034, 15.789], [-8.161, 2.08, 15.791], [-4.349, 0.491, 15.817], [-5.652, 3.348, 15.81], [-3.034, 4.628, 15.818], [-10.786, 0.778, 15.818], [-1.775, 1.81, 15.849], [-12.006, 3.59, 15.845], [-13.285, -0.468, 15.857], [-0.543, 5.913, 15.864], [-8.816, 0.019, 17.315], [-4.996, 5.394, 17.326], [-7.554, 4.151, 17.321], [-6.269, 1.282, 17.332], [-10.078, 2.845, 17.341], [-3.728, 2.567, 17.352], [-11.365, -1.266, 17.361], [-2.454, -0.268, 17.368], [-12.658, 1.596, 17.379], [-1.161, 3.829, 17.386], [-13.922, -2.506, 17.391], [-3.09, 4.615, 18.836], [-1.81, 1.77, 18.837], [-0.527, 5.872, 18.845], [-5.643, 3.35, 18.822], [-4.367, 0.505, 18.831], [-8.178, 2.074, 18.818], [-6.91, -0.763, 18.817], [-10.724, 0.801, 18.824], [-9.451, -2.037, 18.823], [-13.284, -0.456, 18.84], [-12.001, 3.645, 18.838], [-2.452, -0.285, 20.328], [-1.165, 3.816, 20.327], [-13.926, -2.504, 20.325], [-5.006, 5.402, 20.325], [-3.733, 2.561, 20.325], [-7.547, 4.134, 20.322], [-6.278, 1.294, 20.324], [-10.085, 2.859, 20.323], [-8.816, 0.023, 20.32], [-12.639, 1.594, 20.324], [-11.359, -1.249, 20.326], [-3.09, 4.613, 21.818], [-1.807, 1.767, 21.801], [-0.518, 5.867, 21.799], [-5.646, 3.352, 21.827], [-4.373, 0.507, 21.821], [-8.185, 2.08, 21.829], [-6.917, -0.759, 21.828], [-10.723, 0.803, 21.82], [-9.448, -2.036, 21.827], [-13.278, -0.461, 21.808], [-12.001, 3.644, 21.813], [-2.447, -0.283, 23.278], [-1.152, 3.812, 23.27], [-13.921, -2.514, 23.28], [-5.018, 5.406, 23.311], [-3.74, 2.559, 23.296], [-7.547, 4.136, 23.341], [-6.289, 1.311, 23.328], [-10.088, 2.863, 23.322], [-8.818, 0.027, 23.33], [-12.632, 1.59, 23.294], [-11.35, -1.259, 23.306]]}, "structure_relaxed_in_r2scan": {"lattice_angstrom": [[0.0, 6.951, 0.0], [-14.047, -3.476, 0.0], [3.574, -0.995, 40.331]], "species": ["Ru", "Ru", "Ru", "Ru", "Ru", "Ru", "Ru", "Ru", "Ru", "Ru", "Ru", "Al", "Al", "Al", "Al", "Al", "Al", "Al", "Al", "Al", "Al", "Al", "Ru", "Ru", "Ru", "Ru", "Ru", "Ru", "Ru", "Ru", "Ru", "Ru", "Ge", "Ge", "Ge", "Ge", "Ge", "Ge", "Ge", "Ge", "Ge", "Ge", "Ge", "Ge", "Ge", "Ge", "Ge", "Ge", "Ge", "Ge", "Ge", "Ge", "Ge", "Ge", "Ge", "Ge", "Ge", "Ge", "Ge", "Ge", "Ge", "Ge", "Ge", "Ge", "Ge", "Ge", "Ge", "Ge", "Ge", "Ge", "Ge", "Ge", "Ge", "Ge", "Ge", "Ge", "Ge", "Ge", "Ge", "Ge", "Ge", "Ge", "Ge", "Ge", "Ge", "Ge", "Ge", "Ge", "Ge", "Ge", "Ge", "Ge", "Ge", "Ge", "Ge", "Ge", "Ge", "Ge", "Ge", "Ge", "Ge", "Ge", "Ge", "Ge", "Ge", "Ge", "Ge", "Ge", "Ge", "Ge", "Ge", "Ge", "Ge", "Ge", "Ge", "Ge", "Ge", "Ge", "Ge", "Ge", "Ge", "Ge", "Ge", "Ge", "Ge", "Ge", "Ge", "Ge", "Ge", "Ge", "Ge", "Ge", "Ge", "Ge", "Ge", "Ge", "Ge", "Ge", "Ge", "Ge", "Ge", "Al", "Al", "Al", "Al", "Al", "Al", "Al", "Al", "Al", "Al", "Al", "Ru", "Ru", "Ru", "Ru", "Ru", "Ru", "Ru", "Ru", "Ru", "Ru", "Ru", "Al", "Al", "Al", "Al", "Al", "Al", "Al", "Al", "Al", "Al", "Al", "Ru", "Ru", "Ru", "Ru", "Ru", "Ru", "Ru", "Ru", "Ru", "Ru", "Ru", "Al", "Al", "Al", "Al", "Al", "Al", "Al", "Al", "Al", "Al", "Al", "Ru", "Ru", "Ru", "Ru", "Ru", "Ru", "Ru", "Ru", "Ru", "Ru", "Ru", "Al", "Al", "Al", "Al", "Al", "Al", "Al", "Al", "Al", "Al", "Al"], "cartesian_positions_angstrom": [[-2.788, 3.995, -15.583], [-4.091, -0.106, -15.596], [-5.382, 2.764, -15.597], [-1.533, 1.153, -15.533], [-0.249, 5.266, -15.512], [-7.965, 1.504, -15.528], [-6.658, -1.337, -15.53], [-10.5, 0.247, -15.492], [-13.036, -1.041, -15.487], [-11.772, 3.087, -15.483], [-9.206, 4.372, -15.472], [-4.725, 4.724, -14.204], [-6.055, 0.742, -14.198], [-3.445, 1.963, -14.14], [-2.15, 6.013, -14.086], [-7.274, 3.548, -14.083], [-0.916, 3.214, -14.039], [-13.696, -3.105, -14.019], [-8.554, -0.49, -14.027], [-9.867, 2.339, -14.036], [-12.409, 1.007, -13.989], [-11.122, -1.787, -13.987], [-4.19, -0.2, -12.735], [-2.887, 4.012, -12.513], [-5.346, 2.566, -12.598], [-1.633, 1.128, -12.438], [-0.282, 5.227, -12.357], [-8.031, 1.748, -12.39], [-11.77, 3.078, -12.391], [-9.04, 4.529, -12.365], [-10.441, 0.312, -12.395], [-13.119, -1.073, -12.365], [-6.112, 0.531, -11.489], [-4.977, 4.79, -11.545], [-2.359, 6.053, -11.09], [-11.097, -1.781, -11.182], [-3.58, 1.768, -11.07], [-1.08, 3.206, -11.037], [-7.112, 3.606, -11.016], [-13.786, -3.148, -11.031], [-8.453, -0.42, -11.044], [-12.38, 0.944, -11.021], [-9.872, 2.507, -10.97], [-4.004, 4.643, -7.943], [-3.793, 0.049, -8.864], [-1.881, 3.465, -8.653], [-6.129, 3.443, -8.672], [-10.001, 3.379, -8.615], [-13.98, -3.385, -8.58], [-8.079, -0.094, -8.606], [-12.061, 0.149, -8.633], [-11.976, -2.25, -7.851], [-5.969, 1.068, -7.913], [-1.937, 1.191, -7.743], [-10.026, 1.125, -7.726], [-14.041, 1.238, -7.74], [-8.054, 4.577, -7.738], [-8.027, 4.634, -5.325], [-4.013, 4.634, -5.325], [-6.02, 1.158, -5.325], [0.0, 4.634, -5.325], [-2.007, 1.158, -5.325], [-10.033, 1.158, -5.325], [-12.04, -2.317, -5.325], [-6.02, -1.158, -4.506], [-2.007, 5.793, -4.506], [-4.013, 2.317, -4.506], [-12.04, 2.317, -4.506], [0.0, 2.317, -4.506], [-8.027, 2.317, -4.506], [-10.033, -1.158, -4.506], [-6.02, -1.158, -2.048], [-2.007, 5.793, -2.048], [-4.013, 2.317, -2.048], [-12.04, 2.317, -2.048], [0.0, 2.317, -2.048], [-8.027, 2.317, -2.048], [-10.033, -1.158, -2.048], [-4.013, 0.0, -1.229], [0.0, 6.951, -1.229], [-2.007, 3.476, -1.229], [-10.033, 3.476, -1.229], [-12.04, 0.0, -1.229], [-6.02, 3.476, -1.229], [-8.027, 0.0, -1.229], [-4.013, 0.0, 1.229], [0.0, 6.951, 1.229], [-2.007, 3.476, 1.229], [-10.033, 3.476, 1.229], [-12.04, 0.0, 1.229], [-6.02, 3.476, 1.229], [-8.027, 0.0, 1.229], [-2.007, 1.158, 2.048], [-12.04, -2.317, 2.048], [0.0, 4.634, 2.048], [-8.027, 4.634, 2.048], [-10.033, 1.158, 2.048], [-4.013, 4.634, 2.048], [-6.02, 1.158, 2.048], [-2.007, 1.158, 4.506], [-12.04, -2.317, 4.506], [0.0, 4.634, 4.506], [-8.027, 4.634, 4.506], [-10.033, 1.158, 4.506], [-4.013, 4.634, 4.506], [-6.02, 1.158, 4.506], [0.0, 2.317, 5.325], [-10.033, -1.158, 5.325], [-12.04, 2.317, 5.325], [-6.02, -1.158, 5.325], [-8.027, 2.317, 5.325], [-2.007, 5.793, 5.325], [-4.013, 2.317, 5.325], [-6.032, -1.156, 7.77], [-8.043, 2.304, 7.787], [-3.985, 2.324, 7.778], [-10.044, -1.172, 7.796], [-12.048, 2.329, 7.79], [-1.995, 5.774, 7.82], [-0.016, 2.329, 7.827], [-6.012, 3.462, 8.502], [-4.015, -0.0, 8.539], [-12.036, 0.016, 8.588], [-8.048, -0.015, 8.603], [-14.04, -3.47, 8.647], [-10.046, 3.457, 8.634], [-2.013, 3.467, 8.741], [-6.027, 3.44, 10.913], [-4.066, -0.01, 10.969], [-12.025, 0.023, 11.051], [-7.993, -0.043, 11.08], [-0.001, 0.015, 11.142], [-10.025, 3.482, 11.136], [-2.081, 3.461, 11.315], [-6.018, 1.182, 11.846], [-7.955, 4.562, 11.885], [-4.196, 4.695, 11.953], [-12.023, -2.239, 11.993], [-13.969, 1.169, 12.046], [-10.008, 1.12, 12.031], [-2.082, 1.006, 12.038], [-6.224, 1.277, 14.343], [-7.572, 4.193, 14.348], [-4.932, 5.324, 14.373], [-11.417, -1.372, 14.385], [-2.439, -0.142, 14.41], [-12.753, 1.578, 14.424], [-1.113, 3.86, 14.453], [-8.849, 0.064, 14.451], [-10.083, 2.778, 14.461], [-13.91, -2.514, 14.513], [-3.72, 2.563, 14.586], [-6.886, -0.758, 15.752], [-9.491, -2.038, 15.77], [-8.157, 2.086, 15.779], [-4.348, 0.486, 15.819], [-5.662, 3.344, 15.808], [-3.024, 4.638, 15.814], [-10.798, 0.77, 15.794], [-1.763, 1.819, 15.873], [-12.012, 3.575, 15.827], [-13.281, -0.475, 15.828], [-0.556, 5.909, 15.85], [-8.817, 0.017, 17.284], [-4.996, 5.386, 17.304], [-7.558, 4.158, 17.301], [-6.273, 1.278, 17.318], [-10.08, 2.843, 17.315], [-3.728, 2.571, 17.342], [-11.363, -1.273, 17.337], [-2.457, -0.264, 17.356], [-12.662, 1.589, 17.356], [-1.156, 3.834, 17.374], [-13.914, -2.515, 17.37], [-3.094, 4.616, 18.842], [-1.806, 1.764, 18.841], [-0.525, 5.869, 18.845], [-5.646, 3.35, 18.828], [-4.372, 0.507, 18.836], [-8.178, 2.074, 18.821], [-6.912, -0.764, 18.824], [-10.72, 0.802, 18.816], [-9.448, -2.038, 18.829], [-13.283, -0.461, 18.836], [-12.001, 3.646, 18.837], [-2.453, -0.287, 20.319], [-1.166, 3.812, 20.318], [-13.926, -2.506, 20.318], [-5.01, 5.408, 20.319], [-3.732, 2.558, 20.314], [-7.544, 4.125, 20.32], [-6.281, 1.296, 20.324], [-10.087, 2.859, 20.313], [-8.816, 0.022, 20.312], [-12.635, 1.589, 20.312], [-11.358, -1.245, 20.315], [-3.094, 4.613, 21.81], [-1.812, 1.766, 21.797], [-0.516, 5.861, 21.791], [-5.64, 3.358, 21.826], [-4.373, 0.511, 21.819], [-8.188, 2.077, 21.826], [-6.918, -0.761, 21.83], [-10.722, 0.802, 21.814], [-9.445, -2.038, 21.825], [-13.279, -0.462, 21.8], [-12.001, 3.645, 21.806], [-2.449, -0.284, 23.283], [-1.154, 3.81, 23.273], [-13.922, -2.518, 23.28], [-5.016, 5.408, 23.326], [-3.741, 2.558, 23.312], [-7.548, 4.131, 23.35], [-6.292, 1.313, 23.335], [-10.091, 2.862, 23.324], [-8.819, 0.023, 23.337], [-12.632, 1.595, 23.294], [-11.35, -1.261, 23.306]]}}], "notes_on_the_results": {"notes": ["at hole barriers under 0.02 eV the Fermi level is inside r²SCAN's own valence band, whose holes may hold the barrier up", "in 1 of its 4 cells the two crystals have mixed, so the interface isn't abrupt: the barrier there is that of the mixed layer found, and not of the contact's own crystal and face, and the interface energy includes the heat of that reaction, as far as this thin cell and short search let it go", "the search could add or remove atoms at the chemical potentials given, as if from a reservoir, and the interface energy includes what that gained; had the two crystals been their only source, with pure elements left over, the same cells would give 1.17 J/m², or less if those elements reacted in turn"]}, "run_times": ["structure search with the learned potential PET-MAD, 7 runs (85 to 218 atoms): 463 to 1,717 s each on 16 vCPUs (AMD EPYC).", "r²SCAN relaxation in our DFT code, 3 runs (162 to 180 atoms): 184 to 248 s each on 16 vCPUs (AMD EPYC, Intel Xeon).", "r²SCAN single point in our DFT code (162 atoms): 881 s on 16 vCPUs (Intel Xeon).", "r²SCAN single point in our DFT code (164 atoms): 166 s on 16 vCPUs (AMD EPYC).", "r²SCAN single point in our DFT code, 2 runs (180 to 218 atoms): 147 to 329 s each on 60 vCPUs (AMD EPYC, Intel Xeon).", "r²SCAN relaxation in our DFT code (218 atoms): 170 s on 60 vCPUs (AMD EPYC)."]}